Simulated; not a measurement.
{"formula": "MgAgAu4Zn2", "space_group": "R-3m", "property": "optical response and colour of a metal", "method": {"name": "r²SCAN", "program": "dft", "known_error": "In our tests on 21 metals, its reflectance near 633 nm missed the measured one by 4 percentage points in the median, but by 19 to 28 in copper, TiN and AuAl₂, and in an earlier test by 38 in VN."}, "notes": ["The spectrum is that of independent particles, without local fields or spin–orbit coupling. The free electrons' damping isn't calculated, but taken as 0.1 eV. The transitions between bands are smeared by 0.1 eV, and their lifetimes, which would smooth peaks and dips, are left out.", "A reflectance is a flat surface's at normal incidence, and the colour is that of its mirror reflection in daylight. They and ε are means over polarisations. The film is free-standing and has that mean ε, and the sunlight is AM1.5G. The sphere is far smaller than the wavelength, and a value for a range is a mean over photon energy. The dip is the lowest clear local minimum from 390 to 750 nm, and its place is only rough.", "r²SCAN puts the filled d bands of Au too high, so any transitions from them begin too low, in a true metal by some tenths of an eV.", "The lowest plasmon is taken as the first energy at which ε₁ rises through zero with an ε₂ under 2, or under 5 if that zero is sharp."], "structure": {"cell": {"a": 4.536, "c": 22.246}, "sites": [["Mg", "3a", 0, 0, 0], ["Ag", "3b", 0, 0, 0.5], ["Au", "6c", 0, 0, 0.1219], ["Au", "6c", 0, 0, 0.3726], ["Zn", "6c", 0, 0, 0.2489]], "relaxed_in": "r²SCAN", "starting_structure": "a calculated one from the Alexandria database"}, "values": {"unscreened_plasma_energy_of_free_electrons_eV": 8.14, "least_unscreened_plasma_energy_over_polarisations_eV": 7.29, "polarisation_of_plasmon_and_onset": "across c", "lowest_plasmon_eV": null, "interband_onset_eV": null, "reflectance_percent": {"450 nm": 77, "550 nm": 69, "633 nm": 77, "650 nm": 79}, "permittivity_at_633_nm": {"ε1": -15, "ε2": 10}, "dip_in_reflectance": {"wavelength_nm": 560, "reflectance_percent": 69}, "interband_ε2": {"0.5 eV": 66, "0.75 eV": 39, "1 eV": 21, "1.25 eV": 14, "1.5 eV": 12, "2 eV": 9.8, "3 eV": 4.6, "5 eV": 4.3}, "plasmonic_quality_−ε1/ε2_at_633_nm": 1.5, "colour_CIELAB": {"L*": 88, "a*": 3, "b*": -4, "C*": 5}, "sunlight_absorbed_by_an_opaque_piece_percent": 18, "daylight_through_a_10_nm_film_percent": 28, "width_of_hyperbolic_range_eV": 0.0, "absorption_of_a_small_sphere_in_water_um2_per_um3": {"400 to 700 nm": 16, "700 to 1350 nm": 1.7}, "mean_interband_ε2_from_800_to_2500_nm": 27}, "ground_state": {"method": "r²SCAN", "program": "dft", "energy_above_hull_meV_per_atom": 28, "magnetic_order": "none"}, "notes_on_the_results": {"notes": ["The free electrons' plasma energy is 8.14 eV (8.5 across c and 7.3 along c). The plasmon is given for light polarised across c, where the crystal conducts best. That polarisation's ε₁ first rises through zero at 7.29 eV, but with an ε₂ of 2.8 that is too damped to count as a plasmon. With such a loss a zero counts only if its width is under a fifth of its energy, and this one's width is 4.40 eV. That polarisation has no plasmon up to 22 eV.", "Up to 8 eV, the mean ε₂ of the transitions between bands has a local peak of 13 at 2.3 eV. For light polarised across c, the ε₂ of the transitions between bands is already over 1 at 0.3 eV, the lowest energy that is looked at, so no onset is given.", "At 633 nm, depending on the polarisation, it reflects 78% across c and 75% along c, a contrast of 3 points.", "The absorption of a small sphere of it in water has no strong, clear peak between 0.5 and 5 eV, but rises to 87 μm² per μm³ by 5 eV. The sphere's plasmon needs ε₁ near −3.5 and a small ε₂."]}, "run_times": {"this_property": ["r²SCAN single point with independent-particle optics (8 atoms, 500 k-points, 107 bands, k·p interpolation between the k-points): 58 s on 4 vCPUs (AMD EPYC)."]}}